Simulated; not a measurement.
{"formula": "CaCN2", "space_group": "R-3m", "property": "band gap", "method": {"name": "HSE06, without phonons or spin–orbit coupling, but for the values that name the coupling", "program": "dft"}, "notes": ["Coordinates of k are in the reciprocal axes of the conventional cell."], "values": {"band_gap_eV": 4.82, "gap_type": "indirect", "valence_top_at": "zone-boundary point k = (0, 0, 1.5)", "conduction_bottom_at": "Γ", "least_direct_gap_eV": 5.63, "least_direct_gap_at": "zone-boundary point k = (0, 0, 1.5)", "band_gap_with_spin_orbit_eV": 4.81}, "structure": {"cell": {"a": 3.683, "c": 14.795}, "sites": [["Ca", "3a", 0, 0, 0], ["C", "3b", 0, 0, 0.5], ["N", "6c", 0, 0, 0.417]], "relaxed_in": "r²SCAN", "starting_structure": "a measured one from the Crystallography Open Database"}, "ground_state": {"method": "r²SCAN", "program": "dft", "energy_above_hull_meV_per_atom": 0, "band_gap_eV": 3.99, "magnetic_order": "none"}, "notes_on_the_results": {"notes": ["The gap with spin–orbit coupling is HSE06's, less the 0.01 eV that the coupling takes from the gap in r²SCAN on this structure."], "on_the_method": {"known_error": "In our tests on crystals other than halides to which it gave 4 to 6 eV, HSE06 missed 14 measured band gaps by 0.4 eV on average, nearly always too narrow, and 28 edges of absorption by as much, either way."}}, "run_times": {"this_property": ["HSE06 single point with band energies (4 atoms, 108 k-points, bands at 3 k-points): 38 s on 16 vCPUs (AMD EPYC).", "r²SCAN+SOC single point with band energies (4 atoms, 196 k-points, with a search for the band edges): 14 s on 4 vCPUs (Intel Xeon).", "Together these used 11 vCPU-minutes.", "Of these, the runs added for a study of the band edges with spin–orbit coupling used 56 vCPU-seconds."]}}